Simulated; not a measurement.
{"formula": "MgZn2Se3", "space_group": "Cc", "property": "infrared spectrum", "method": {"name": "r²SCAN, from the harmonic vibrations at Γ and the Born charges", "program": "dft", "known_error": "In our tests of r²SCAN on 200 measured infrared and Raman lines of 41 crystals, half of the frequencies were within 1.6% and nine in ten within 7%, soft ones worst, but no intensity was compared with a measurement."}, "notes": ["By symmetry, the optical modes are 16A′ + 17A″, seen in both Raman and infrared spectra.", "Only a few kinds of bond are examined in naming a mode's motion, so it may also stretch others.", "The lines are at their harmonic, transverse frequencies. Stability away from Γ wasn't calculated. Intensities are areas, averaged over directions and for a mole of the formula as it's written. A relative one has the largest as 100. Brackets give the direction of the field that is absorbed. Only the main shares of the kinetic energy are given.", "The remaining notes are on the crystal's structure and ground state.", "The gap in r²SCAN is typically 20 to 30% too narrow, by our tests."], "caution": "Some of these results are doubtful; see the notes after them.", "values": {"infrared_active_lines": 33, "strongest_line_cm-1": 288, "its_intensity_km_per_mol": 198, "total_intensity_km_per_mol": 1275, "highest_polar_longitudinal_frequency_cm-1": 316, "lines": [{"frequency_cm-1": 55, "symmetry": "A″ (∥ b)", "relative_intensity": 0, "raman_active": true, "kinetic_energy": "Se 54%, Zn 41%"}, {"frequency_cm-1": 56, "symmetry": "A′ (⊥ b)", "relative_intensity": 0, "raman_active": true, "kinetic_energy": "Se 55%, Zn 40%"}, {"frequency_cm-1": 70, "symmetry": "A′ (⊥ b)", "relative_intensity": 0, "raman_active": true, "kinetic_energy": "Zn 51%, Se 46%"}, {"frequency_cm-1": 73, "symmetry": "A″ (∥ b)", "relative_intensity": 0, "raman_active": true, "kinetic_energy": "Se 57%, Zn 31%"}, {"frequency_cm-1": 77, "symmetry": "A″ (∥ b)", "relative_intensity": 0, "raman_active": true, "kinetic_energy": "Zn 53%, Se 43%"}, {"frequency_cm-1": 82, "symmetry": "A′ (⊥ b)", "relative_intensity": 0, "raman_active": true, "kinetic_energy": "Se 55%, Zn 32%"}, {"frequency_cm-1": 98, "symmetry": "A′ (⊥ b)", "relative_intensity": 0, "raman_active": true, "kinetic_energy": "Zn 49%, Se 45%"}, {"frequency_cm-1": 99, "symmetry": "A″ (∥ b)", "relative_intensity": 0, "raman_active": true, "kinetic_energy": "Zn 47%, Se 45%"}, {"frequency_cm-1": 103, "symmetry": "A″ (∥ b)", "relative_intensity": 0, "raman_active": true, "kinetic_energy": "Se 48%, Zn 42%"}, {"frequency_cm-1": 104, "symmetry": "A′ (⊥ b)", "relative_intensity": 0, "raman_active": true, "kinetic_energy": "Se 50%, Zn 39%"}, {"frequency_cm-1": 161, "symmetry": "A″ (∥ b)", "relative_intensity": 0, "raman_active": true, "kinetic_energy": "Se 79%, Zn 21%"}, {"frequency_cm-1": 163, "symmetry": "A′ (⊥ b)", "relative_intensity": 1, "raman_active": true, "kinetic_energy": "Se 84%"}, {"frequency_cm-1": 167, "symmetry": "A″ (∥ b)", "relative_intensity": 0, "raman_active": true, "kinetic_energy": "Se 65%, Zn 33%"}, {"frequency_cm-1": 170, "symmetry": "A′ (⊥ b)", "relative_intensity": 4, "raman_active": true, "kinetic_energy": "Se 66%, Zn 31%"}, {"frequency_cm-1": 173, "symmetry": "A″ (∥ b)", "relative_intensity": 0, "raman_active": true, "kinetic_energy": "Se 65%, Zn 33%"}, {"frequency_cm-1": 192, "symmetry": "A″ (∥ b)", "relative_intensity": 30, "raman_active": true, "kinetic_energy": "Zn 51%, Se 49%", "motion": "stretches Zn–Se"}, {"frequency_cm-1": 194, "symmetry": "A″ (∥ b)", "relative_intensity": 6, "raman_active": true, "kinetic_energy": "Zn 57%, Se 41%", "motion": "stretches Zn–Se"}, {"frequency_cm-1": 195, "symmetry": "A′ (⊥ b)", "relative_intensity": 25, "raman_active": true, "kinetic_energy": "Se 51%, Zn 48%", "motion": "stretches Zn–Se"}, {"frequency_cm-1": 196, "symmetry": "A′ (⊥ b)", "relative_intensity": 86, "raman_active": true, "kinetic_energy": "Se 50%, Zn 50%", "motion": "stretches Zn–Se"}, {"frequency_cm-1": 198, "symmetry": "A′ (⊥ b)", "relative_intensity": 14, "raman_active": true, "kinetic_energy": "Zn 56%, Se 43%", "motion": "stretches Zn–Se"}, {"frequency_cm-1": 201, "symmetry": "A″ (∥ b)", "relative_intensity": 27, "raman_active": true, "kinetic_energy": "Se 60%, Zn 40%", "motion": "stretches Zn–Se"}, {"frequency_cm-1": 201, "symmetry": "A′ (⊥ b)", "relative_intensity": 42, "raman_active": true, "kinetic_energy": "Se 56%, Zn 44%", "motion": "stretches Zn–Se"}, {"frequency_cm-1": 203, "symmetry": "A″ (∥ b)", "relative_intensity": 5, "raman_active": true, "kinetic_energy": "Se 58%, Zn 41%", "motion": "stretches Zn–Se"}, {"frequency_cm-1": 207, "symmetry": "A″ (∥ b)", "relative_intensity": 19, "raman_active": true, "kinetic_energy": "Se 62%, Zn 37%", "motion": "stretches Zn–Se"}, {"frequency_cm-1": 209, "symmetry": "A′ (⊥ b)", "relative_intensity": 44, "raman_active": true, "kinetic_energy": "Se 60%, Zn 39%", "motion": "stretches Zn–Se"}, {"frequency_cm-1": 212, "symmetry": "A′ (⊥ b)", "relative_intensity": 12, "raman_active": true, "kinetic_energy": "Se 58%, Zn 40%", "motion": "stretches Zn–Se"}, {"frequency_cm-1": 213, "symmetry": "A″ (∥ b)", "relative_intensity": 23, "raman_active": true, "kinetic_energy": "Se 62%, Zn 37%", "motion": "stretches Zn–Se"}, {"frequency_cm-1": 281, "symmetry": "A′ (⊥ b)", "relative_intensity": 66, "raman_active": true, "kinetic_energy": "Mg 78%, Se 22%", "motion": "stretches Mg–Se"}, {"frequency_cm-1": 282, "symmetry": "A″ (∥ b)", "relative_intensity": 11, "raman_active": true, "kinetic_energy": "Mg 80%, Se 20%", "motion": "stretches Mg–Se"}, {"frequency_cm-1": 285, "symmetry": "A′ (⊥ b)", "relative_intensity": 32, "raman_active": true, "kinetic_energy": "Mg 81%, Se 19%", "motion": "stretches Mg–Se"}, {"frequency_cm-1": 287, "symmetry": "A″ (∥ b)", "relative_intensity": 93, "raman_active": true, "kinetic_energy": "Mg 81%, Se 19%", "motion": "stretches Mg–Se"}, {"frequency_cm-1": 288, "symmetry": "A′ (⊥ b)", "relative_intensity": 100, "raman_active": true, "kinetic_energy": "Mg 81%, Se 18%", "motion": "stretches Mg–Se"}, {"frequency_cm-1": 299, "symmetry": "A″ (∥ b)", "relative_intensity": 0, "raman_active": true, "kinetic_energy": "Mg 86%", "motion": "stretches Mg–Se"}]}, "structure": {"cell": {"a": 7.051, "b": 12.238, "c": 7.042, "beta": 109.34}, "sites": [["Mg", "4a", 0, 0.0856, 0], ["Zn", "4a", 0.0007, 0.2527, 0.5005], ["Zn", "4a", 0.0019, 0.4172, 0.0005], ["Se", "4a", 0.37, 0.411, 0.1162], ["Se", "4a", 0.3714, 0.2432, 0.629], ["Se", "4a", 0.3861, 0.0824, 0.1296]], "relaxed_in": "r²SCAN", "starting_structure": "a calculated one from the Alexandria database"}, "ground_state": {"method": "r²SCAN", "program": "dft", "energy_above_hull_meV_per_atom": 13, "magnetic_order": "none"}, "notes_on_the_results": {"notes": ["The second strongest line, at 287 cm⁻¹, is 93% as strong as the strongest, so a small error could make them change places.", "The Born charges, as means over directions and each element's atoms, are 1.93 for Mg, 2.04 for Zn and −2.01 for Se."]}, "run_times": {"this_property": ["r²SCAN DFPT Γ-point phonons, permittivity and Born charges with their ground state (12 atoms, 60 k-points, 5×5×5 k-mesh for the density and further k-points of its own for the field's response): 1.8 min on 16 vCPUs (AMD EPYC)."]}}